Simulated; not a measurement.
{"formula": "CuMg2F6", "space_group": "Cmce", "property": "a calculation that gave no result", "of": {"calculation": "magnetocrystalline anisotropy", "settings": {"functional": "r2SCAN", "self-consistent": true}}, "method": {"name": "magnetocrystalline anisotropy, for the crystal as relaxed in r²SCAN+U (U = 3 eV on Cu)", "program": "dft"}, "notes": ["The remaining notes are on the crystal's structure and ground state.", "In our tests on five chlorides and bromides, the gap in r²SCAN with a U was up to 1.5 eV too narrow. We have tested no fluoride, whose gap may be several eV too narrow.", "r²SCAN+U can choose the wrong magnetic order, or give one to a crystal that really has none."], "caution": "The crystal's structure or ground state is in some doubt; see the notes after the results.", "structure": {"cell": {"a": 14.865, "b": 5.263, "c": 4.889}, "sites": [["Cu", "4a", 0, 0, 0], ["Mg", "8d", 0.3333, 0, 0], ["F", "8e", 0.25, 0.1635, 0.25], ["F", "16g", 0.0887, 0.1618, 0.7793]], "relaxed_in": "r²SCAN+U (U = 3 eV on Cu)", "starting_structure": "a guess, made by putting other elements into another crystal's structure, and relaxing or resizing it with learned potentials"}, "ground_state": {"method": "r²SCAN+U", "program": "dft", "energy_above_hull_meV_per_atom": 85, "magnetic_order": "ferromagnetic", "kind_of_order_is_decided_in_this_method": false}, "notes_on_the_results": {"notes": ["The anisotropy is not settled, since in a self-consistent run the spins cant by 34°, so that the order is no longer collinear. The finest k-mesh has 75 points, with a smearing of 0.05 eV.", "The remaining notes are on the crystal's structure and ground state.", "Another structure of this formula, one from Alexandria in space group P4_2/mnm, lies 69 meV per atom below the crystal.", "The magnetic order is undecided, since the lowest states are too close to rank with confidence.", "The gap depends on the order: in r²SCAN+U and on the same k-points, another state, with opposed spins and no net moment, has a gap that is 0.12 eV wider."]}, "run_times": {"this_calculation": ["r²SCAN single point with force-theorem magnetic anisotropy, stopped by an error (18 atoms, 75 k-points, spin-polarised): 20 s on 16 vCPUs (AMD EPYC).", "r²SCAN single point (18 atoms, 75 k-points, spin-polarised): 32 s on 4 vCPUs (AMD EPYC).", "pymatgen, Ewald sums of magnetic dipoles: 1 s on 4 vCPUs (AMD EPYC).", "r²SCAN+SOC single point, 5 runs (18 atoms, 75 k-points): 37 s to 6.9 min each on 16 vCPUs (AMD EPYC), summing to 11 min.", "Together these used 2.9 vCPU-hours."]}}